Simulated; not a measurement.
{"formula": "MgSiO3", "space_group": "C2/c", "property": "point defect", "of": {"defect": "O vacancy", "site": ["O", "8f", 0.1211, 0.2656, 0.1322]}, "method": {"name": "DD-RSH-CAM supercell at one k-point, with the atoms held where r²SCAN left them after a search in PBEsol, and corrected for its size", "program": "VASP 6.6.1, with our DFT code for the band gap and the permittivities, and pydefect 0.10.1 for the correction", "known_error": "Seven anion vacancies' levels were 0.2 eV from measured ones on average."}, "notes": ["Only the nearest neighbours are listed, so longer bonds may be left out.", "In our tests on nine oxides of Zn, Cd or main-group metals, DD-RSH-CAM's gap was always wider than the measured one, by 0.7 eV on average. So this gap may be too wide, and levels may lie nearer one edge or both than is given.", "The remaining notes are on the crystal's structure and ground state.", "A real form can lie above another if it is made at high pressure or temperature. DFT can also misrank two forms, as r²SCAN puts rutile above anatase, and hcp Co above bcc.", "The gap in r²SCAN is typically 20 to 30% too narrow, by our tests."], "caution": "Some of these results are doubtful; see the notes after them.", "structure": {"cell": {"a": 9.39, "b": 8.818, "c": 4.993, "beta": 102.45}, "sites": [["Mg", "4e", 0, 0.0958, 0.25], ["Mg", "4e", 0, 0.7286, 0.25], ["Si", "8f", 0.2017, 0.4095, 0.2853], ["O", "8f", 0.1211, 0.2656, 0.1322], ["O", "8f", 0.1218, 0.0916, 0.6408], ["O", "8f", 0.1469, 0.4419, 0.5785]], "relaxed_in": "r²SCAN", "starting_structure": "a calculated one from the Materials Project"}, "values": {"host_band_gap_eV": 8.99, "stable_charges": [2, 0], "further_charges_may_be_stable": true, "transition_levels": [{"charges": "+2/0", "above_valence_band_eV": 4.77, "below_conduction_band_eV": 4.22}]}, "ground_state": {"method": "r²SCAN", "program": "our DFT code", "energy_above_hull_meV_per_atom": 9, "magnetic_order": "none"}, "notes_on_the_results": {"notes": ["Charges from +2 to 0 were calculated, in a supercell of 80 atoms whose images lie 9.6 Å apart. There, at one mean-value k-point, away from Γ, VASP relaxed eight defect structures with PBEsol, and then, with r²SCAN, the best at each charge that the defect held. A relaxation stops, often at its first step in the second functional, once it is predicted to gain under 4 meV more in the first or 8 meV in the second, and that gain is counted. One that runs out of steps may have up to 50 meV left. The size correction (after Kumagai and Oba) uses a static permittivity of 6.1 to 8.3 by axis. Of three sites it is on the one that is lowest at a charge of +2, by 0.67 and 1.01 eV in PBEsol. Its other charges were started only there, and on another site its levels may differ.", "VASP then ran DD-RSH-CAM on three of the defect's structures and on the perfect cell, with the atoms held. Those are the states that were stable in r²SCAN or might become so, and the hybrid hasn't tested any other charge. The valence-band top is the perfect cell's highest level, moved by r²SCAN's step from its k-point to the true top, and the gap of 9.0 eV is DD-RSH-CAM's by our DFT code. DD-RSH-CAM's share of exact exchange falls from 100% at short range to 36% at long range, which is the inverse of the crystal's electronic permittivity, and is half way between at 0.3 Å.", "As the Fermi level rises through the gap, the defect's charge goes from +2 to 0. (+2/0) lies 4.77 eV above the valence-band top and 4.22 eV below the conduction-band bottom. It takes more than one electron at once (negative U), and there the charge +1 lies 0.27 eV higher. No negative state was found to be stable in the gap.", "Counting from the valence-band top, the study from r²SCAN's energies, in HSE06's gap of 6.6 eV, has (+2/0) at 2.91 eV. That puts (+2/0) 3.73 eV below HSE06's conduction-band bottom.", "At a charge of +2, one Si atom nearby moves 1.2 Å away from the site, and then has 4 O at 1.59 to 1.79 Å. At a charge of 0, its nearest Si (at first 1.59 Å away) moves about 0.15 Å inwards.", "No run was made at a negative charge, since the search stops where PBEsol shows no level of the defect's own for more electrons, so such a state isn't ruled out.", "The remaining notes are on the crystal's structure and ground state.", "The crystal lies 9 meV per atom above another structure of this formula, a measured one (COD 1548551) in space group P2_1/c."]}, "run_times": {"this_property": ["Our DFT code, r²SCAN DFPT permittivity and Born charges with their ground state (20 atoms, 48 k-points, further k-points of its own for the field's response): 8 s on 16 vCPUs (AMD EPYC).", "Our DFT code, RPA@r²SCAN dielectric matrix at one q-point with its ground state (20 atoms, 2 k-points, 842 empty bands, 150 eV screening cutoff): 16 s on 16 vCPUs (AMD EPYC).", "Our DFT code, DD-RSH-CAM single point (20 atoms, 36 k-points): 36 s on 16 vCPUs (AMD EPYC).", "Our DFT code, DD-RSH-CAM's screened stand-in single point with band energies (20 atoms, 36 k-points, bands at 1 k-point): 83 s on 16 vCPUs (AMD EPYC).", "Our DFT code, r²SCAN single point (20 atoms, 48 k-points): 9 s on 4 vCPUs (AMD EPYC).", "Our DFT code, HSE06 single point with band energies (20 atoms, 36 k-points, bands at 1 k-point): 38 s on 16 vCPUs (AMD EPYC).", "Our DFT code, r²SCAN single point with band energies (20 atoms, 90 k-points, bands at 4 k-points): 12 s on 4 vCPUs (AMD EPYC).", "Our DFT code, r²SCAN DFPT Γ-point phonons, permittivity and Born charges with their ground state (20 atoms, 48 k-points, further k-points of its own for the field's response): 43 s on 16 vCPUs (AMD EPYC).", "pydefect, finite-size charge corrections, 10 runs: 2 to 3 s each on 4 vCPUs, summing to 26 s.", "Its runs, timed or not, include those on the perfect crystal, and the semilocal search for the defect's structures."]}}